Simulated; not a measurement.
{"formula": "La2BiSb4", "space_group": "P-4m2", "property": "Mössbauer parameters", "of": {"nucleus": "121Sb"}, "method": {"name": "r²SCAN+rVV10", "program": "dft", "known_error": "In our tests its isomer shifts missed 16 measured ones by 0.5 mm/s on average, and its quadrupole couplings missed 83 measured ones of various elements, three of them Sb's, by 10% in the median."}, "notes": ["The parameters are for atoms at rest. Velocities are for the γ ray of 37.13 keV. The coupling is eQVzz, for the ground level's tabulated quadrupole moment Q of −543 mb (Stone, IAEA, INDC(NDS)-0833, 2021). A site's number counts its element's sites in the structure's order.", "The isomer shift is against InSb, from the density at the nucleus by a straight line that is fitted to the measured shifts of 16 sites. In our tests that line put InSb itself at +0.47 mm/s, and not at zero. How well it ranks similar crystals hasn't been tested.", "Spin–orbit coupling is left out, which can move the gradients at and beside Bi and Sb. In our tests it moved some heavy elements' by next to nothing, and Bi's in Bi₂Se₃ by over half.", "Where the asymmetry is near 1, the signs and Vzz's axis say little."], "values": {"sites": {"Sb1": {"isomer_shift_mm_per_s": -1.06, "quadrupole_coupling_mm_per_s": 17.28, "Vzz_1e21_V_per_m2": -39.4, "asymmetry": 0, "Vzz_axis": "along c"}, "Sb2": {"isomer_shift_mm_per_s": -0.94, "quadrupole_coupling_mm_per_s": 16.14, "Vzz_1e21_V_per_m2": -36.8, "asymmetry": 0, "Vzz_axis": "along c"}, "Sb3": {"isomer_shift_mm_per_s": -0.15, "quadrupole_coupling_mm_per_s": -12.55, "Vzz_1e21_V_per_m2": 28.6, "asymmetry": 0.83, "Vzz_axis": "along c"}}, "mean_isomer_shift_mm_per_s": -0.57}, "structure": {"cell": {"a": 4.405, "c": 11.685}, "sites": [["La", "2g", 0, 0.5, 0.2835], ["Bi", "1a", 0, 0, 0], ["Sb", "1c", 0.5, 0.5, 0.5], ["Sb", "1d", 0, 0, 0.5], ["Sb", "2g", 0, 0.5, 0.8105]], "relaxed_in": "r²SCAN+rVV10", "starting_structure": "a calculated one from the Alexandria database"}, "ground_state": {"method": "r²SCAN+rVV10", "program": "dft", "energy_above_hull_meV_per_atom": 84, "magnetic_order": "none"}, "notes_on_the_results": {"notes": ["By Löwdin's projections, Sb1's valence shell holds 1.65 s and 3.38 p electrons, of which the p orbital along the axis of Vzz holds 1.38 electrons, and the two across it 1.00 each on average; Sb2's valence shell holds 1.65 s and 3.39 p electrons, of which the p orbital along the axis of Vzz holds 1.36 electrons, and the two across it 1.01 each on average; Sb3's valence shell holds 1.62 s and 3.60 p electrons, of which the p orbital along the axis of Vzz holds 1.03 electrons, and the two across it 1.28 each on average. These counts move charge from anions to cations, so they compare only between sites with like neighbours, and to about 0.03 electron. In our tests such counts followed large changes of a gradient, but not always those of about 10%. In a few test crystals an s electron was worth about −19 mm/s of shift, and a p electron +1."]}, "run_times": {"this_property": ["r²SCAN+rVV10 single point with electric field gradients, 2 runs (7 atoms): 12 s (800 k-points) and 18 s (1,690 k-points) on 16 vCPUs (AMD EPYC).", "r²SCAN+rVV10 single point (7 atoms, 384 k-points): 22 s on 4 vCPUs (AMD EPYC).", "Together these used 9.5 vCPU-minutes."]}}